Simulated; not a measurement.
{"formula": "Pb(OH)Cl", "space_group": "C2/m", "property": "lattice thermal conductivity", "of": {"temperature_K": 300}, "method": {"name": "the phonons' Boltzmann equation with three-phonon, four-phonon and isotope scattering, and wave-like tunnelling between branches, on forces from r²SCAN+rVV10", "program": "The DFT code, phono3py 4.13 and FourPhonon 1.3, with our own scripts for the force constants", "known_error": "In our tests near 300 K, some in PBEsol, crystals that were too anharmonic for this method or had imaginary modes came out at 0.3 to 4 times the measured value."}, "notes": ["Wavevectors q are in the reciprocal axes of the conventional cell.", "The vibrations are calculated without spin–orbit coupling, which can shift them with such heavy atoms.", "The remaining notes are on the crystal's structure and ground state.", "The gap in r²SCAN+rVV10 is typically 20 to 30% too narrow, by our tests.", "With spin–orbit coupling a gap in r²SCAN+rVV10 is usually too narrow, so it needn't be nearer the real one than the gap without."], "caution": "Some of these results are doubtful; see the notes after them.", "structure": {"cell": {"a": 10.811, "b": 3.996, "c": 7.202, "beta": 117.46}, "sites": [["Pb", "4i", 0.1716, 0, 0.2379], ["O", "4i", 0.2002, 0, 0.5875], ["H", "4i", 0.1177, 0, 0.6078], ["Cl", "4i", 0.4334, 0, 0.1928]], "relaxed_in": "r²SCAN+rVV10", "starting_structure": "a measured one from the Crystallography Open Database"}, "values": {"conductivity_W_per_m_K": null}, "ground_state": {"method": "r²SCAN+rVV10", "program": "dft", "energy_above_hull_meV_per_atom": 0, "magnetic_order": "none"}, "notes_on_the_results": {"notes": ["The conductivity isn't settled, since the calculation gives its phonons a mean width of 19.7% of their frequencies, counting none as over 100%, which is too wide for the method, whose limit is 8%. That width may be the method's error, since the crystal has stiff bonds, with phonons up to 3725 cm⁻¹, and where such bonds swing, as in a molecular ion, this method can overstate four-phonon scattering. Without four-phonon scattering, whose calculated rates are unsure once they are so high, the mean width would be 4.7%. The fitted force constants give no imaginary phonon.", "Much of the heat would pass by tunnelling between modes, which this method overestimates in a crystal of weakly bound layers, chains or molecules. The solution itself came to 1.26 W/(m K), as a mean over directions. That and the figures below may be far off, and count as no values. In our tests, crystals that were too anharmonic mostly came out at 0.4 to 0.9 times their measured conductivities, but CuI at 4 times. The force constants were fitted to the forces in 178 randomly displaced supercells, with Born charges found by perturbation theory with r²SCAN.", "By direction, the solution came to 2.21 W/(m K) along a, 0.99 along b and 1.09 along c, and its principal values are 0.56, 0.99 and 2.23. The lowest lies 7° from the normal to a and b. The lowest isn't settled, since much of it is tunnelling between modes, which this method overestimates across weakly bound layers or chains.", "The heat capacity is 1.87 MJ/(m³ K). In displacements as large as classical thermal motion's, the cubic forces are 26% of the harmonic ones. The strongest bonds set that figure, which says little of a loosely held atom. Over all the modes, most of which carry little heat, the phonons' widths are on average 19.7% of their frequencies, and would be 4.7% without four-phonon scattering. Four-phonon collisions make 35% of the scattering of those that carry the heat.", "Half of the heat is carried by phonons below 38 cm⁻¹, and nine tenths below 247, in a spectrum that reaches 3725 and whose widest gap runs from 746 to 3718. Half is carried by free paths of over 4.0 nm, in modes that hold 2.0% of the heat capacity. Half is carried by phonons that are faster than 1.5 km/s, and half by those that live longer than 2.9 ps. These medians follow whichever modes still carry the heat, so more scattering can raise them.", "By frequency, in steps of 50 cm⁻¹ from zero, the shares of the heat are 58, 22, 6, 4, 1 and 8%, with 1% above 300. By branch, counted from the lowest at each wavevector, the first 6 carry 10, 25, 26, 7, 9 and 2%, and the other 18 together 22%.", "These are the 8 modes with the largest shares of the heat on this mesh of 1,350 wavevectors, each with its number of equivalent wavevectors, its frequency, speed and lifetime, and their joint share: branch 3 at q = (0, 0, 1/9), ×2, 16 cm⁻¹, 2.6 km/s, 30 ps, 2.9%; branch 3 at q = (1/5, 0, −1/9), ×2, 23 cm⁻¹, 3.4 km/s, 13 ps, 2.3%; branch 3 at q = (1/5, 0, 0), ×2, 21 cm⁻¹, 3.1 km/s, 15 ps, 2.2%; branch 2 at q = (0, 1/15, 1/9), ×4, 12 cm⁻¹, 1.5 km/s, 36 ps, 2.0%; branch 2 at q = (1/5, 0, −1/9), ×2, 10 cm⁻¹, 1.4 km/s, 54 ps, 1.8%; branch 2 at q = (1/5, 0, 0), ×2, 12 cm⁻¹, 1.7 km/s, 33 ps, 1.6%; branch 1 at q = (0, 0, 1/9), ×2, 9 cm⁻¹, 1.7 km/s, 36 ps, 1.4%; branch 3 at q = (0, 1/15, 0), ×2, 18 cm⁻¹, 3.2 km/s, 9.4 ps, 1.3%. The modes nearest Γ also stand for the longer waves that the mesh misses, so their shares, and those of the lowest frequencies, depend on the mesh. The four-phonon rates are sampled at random, so the lifetime and share of a mode that is scattered mostly that way can be far off.", "It would be 40% higher without four-phonon scattering, the same with one isotope of each element, and the same by relaxation times, which treat every collision as resisting the flow. Tunnelling between modes gives 56% of it, or 0.70 W/(m K), which is left out of the shares of the heat above. Our own correction for the longest sound waves, which phono3py's mesh samples poorly, gives 5% of the conductivity. In grains of 100 nm, whose walls scatter every phonon, it is 1.19 W/(m K), or 94% as much. That includes 0.70 W/(m K) of tunnelling, which was calculated again with the walls' scattering added to the modes' widths. Of the heat in those grains, tunnelling aside, half is carried below 47 cm⁻¹ and nine tenths below 256, and the lowest three branches carry 56%. Tunnelling isn't calculated again for the mean values without four-phonon scattering and with one isotope of each element, but is held at 0.70 W/(m K).", "By the fitted force constants, the lowest optical mode at Γ is 46 cm⁻¹, moving the atoms mostly along a, with 96% of its kinetic energy on Pb; and the lowest mode of the waves that double the cell, at the zone-boundary point q = (1, 0, 0), is 25 cm⁻¹, moving the atoms mostly along b, with 96% of its kinetic energy on Pb. Under 40 cm⁻¹ the fit can be off by tens of cm⁻¹, and can hide a weak instability. A mode can be low because its atoms are heavy, so these shares needn't show which atom is held most loosely.", "At 300 K its phonons are strongly damped. Heat then also shifts their frequencies, which is left out, and can change the value by a third or more. The widths and the four-phonon share may be too high, and the conductivity too low, since the crystal has stiff bonds, with phonons up to 3725 cm⁻¹, and where such bonds swing, as in a molecular ion, this method can overstate four-phonon scattering. Hydrogen's zero-point motion is large, and its effect on the force constants is left out. In our test, r²SCAN gave LiH 1.5 times its measured conductivity, and NaH 3 times a pressed pellet's.", "A separate calculation of its harmonic spectrum, by frozen waves, found no imaginary mode at its own wavevectors."]}, "run_times": {"this_property": ["Drawing of randomly displaced supercells: 2 s on 4 vCPUs (AMD EPYC).", "r²SCAN+rVV10 single point, 144 runs: from 8 s (24 atoms, 9 k-points) to 20 s (40 atoms, 6 k-points) on 4 vCPUs (AMD EPYC), summing to 32 min.", "r²SCAN+rVV10 single point, 38 runs: from 6 s (32 atoms, 12 k-points) to 10 s (40 atoms, 2×2×2 k-mesh) on 16 vCPUs (AMD EPYC), summing to 5.0 min.", "r²SCAN DFPT permittivity and Born charges with their ground state (8 atoms, 72 k-points, further k-points of its own for the field's response): 13 s on 16 vCPUs (AMD EPYC).", "phono3py and FourPhonon, phonon Boltzmann transport with three-phonon scattering and randomly sampled four-phonon processes, after a fit of force constants to given forces (8 atoms, 1,350 three-phonon q-points): 5.3 min on 16 vCPUs (AMD EPYC).", "Together these used 4.9 vCPU-hours."]}}